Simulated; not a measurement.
{"formula": "YCuO2", "space_group": "P6_3/mmc", "property": "surface energy and band edges", "of": {"face": "(2 1 -3 0)", "termination": "CuO2, with 2 Y at 0.39 Å beneath it as cut"}, "method": {"name": "r²SCAN on a slab, with HSE06 for the band edges that are marked so", "program": "dft", "known_error": "In our tests on ten faces, ionisation energies were on average 0.4 eV off in HSE06 and 0.8 in r²SCAN, and up to 1.1 and 1.7 too low (MgO), and seven faces' affinities 0.3 and 0.4 eV off on average, and up to 0.9 and 1.2; the surface energy is untested."}, "notes": ["The band edges are the crystal's own, and leave out the face's states in the gap.", "The cut breaks 11.3 Y–O (2.28 Å) bonds per nm², for the two new faces together.", "The slab is bare and stoichiometric. A learned potential (PET-OMat) chose its cut and starting positions, from which r²SCAN relaxed it, with its middle held. A reconstruction may have been missed.", "The remaining notes are on the crystal's structure and ground state.", "r²SCAN binds monovalent Cu in oxides too weakly against divalent Cu and the metal, by about 0.1 eV for each Cu atom in our test against measurement. So it makes Cu₂O unstable against CuO and Cu, though the real one is stable.", "r²SCAN puts Cu's and Ag's filled d levels too high, so such a compound's gap is typically 0.8 to 1.5 eV too narrow, and can close."], "values": {"surface_energy_J_per_m2": 1.06, "ionisation_energy_eV": 4.45, "electron_affinity_eV": 1.49, "ionisation_energy_hse06_eV": 5.07, "electron_affinity_hse06_eV": 1.12, "gap_at_face_eV": 2.29, "filled_surface_states_above_valence_top_eV": 0.34, "empty_surface_states_below_conduction_bottom_eV": 0.34, "tensile_surface_stress_averaged_over_directions_N_per_m": -0.1, "outer_atoms_move_out_from_slab_middle_A": {"Cu": -0.08, "O": -0.06}}, "structure": {"cell": {"a": 3.533, "c": 11.329}, "sites": [["Y", "2a", 0, 0, 0], ["Cu", "2c", "1/3", "2/3", 0.25], ["O", "4f", "1/3", "2/3", 0.0904]], "relaxed_in": "r²SCAN", "starting_structure": "a calculated one from the Materials Project", "slab": {"atoms": 112, "thickness_A": 16.2, "surface_cell": {"a": 9.35, "b": 11.33, "gamma": 90.0}}}, "ground_state": {"method": "r²SCAN", "program": "dft", "energy_above_hull_meV_per_atom": 20, "magnetic_order": "none"}, "run_times": {"this_property": ["The learned potential PET-OMat, screening and relaxations of candidate slabs, 3 runs (at most 128 atoms): from 68 s (1 face) to 13 min (13 faces) on 16 vCPUs, summing to 16 min.", "r²SCAN relaxation in a fixed cell, 6 runs (cell with vacuum): from 56 s (32 atoms, 10 k-points, 5 steps) to 11 min (112 atoms, 4 k-points, 6 steps) on 16 vCPUs, summing to 29 min.", "r²SCAN single point, 5 runs: from 13 s (8 atoms, 96 k-points) to 1.7 min (32 atoms, 12 k-points, cell with vacuum) on 4 vCPUs, summing to 3.7 min.", "r²SCAN single point, 7 runs (cell with vacuum): from 33 s (64 atoms, 4 k-points) to 3.5 min (112 atoms, 6 k-points) on 16 vCPUs, summing to 8.7 min.", "r²SCAN single point with band energies, 3 runs (cell with vacuum): from 69 s (48 atoms, 12 k-points, bands at 23 k-points) to 13 min (96 atoms, 6 k-points, bands at 17 k-points) on 16 vCPUs, summing to 19 min.", "r²SCAN single point with band energies, 2 runs (8 atoms, bands at 1 k-point): 5 s (72 k-points) and 6 s (98 k-points) on 4 vCPUs.", "HSE06 single point with band energies (8 atoms, 98 k-points, bands at 2 k-points): 15 s on 16 vCPUs (AMD EPYC).", "HSE06 single point (32 atoms, 8 k-points, cell with vacuum): 6.9 min on 16 vCPUs (Intel Xeon).", "HSE06 single point, 2 runs (4 k-points, cell with vacuum): 21 min (64 atoms) and 1.9 h (72 atoms) on 32 vCPUs (AMD EPYC).", "Together these used 95 vCPU-hours.", "These runs were for 3 cuts of its faces together."]}}